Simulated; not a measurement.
{"formula": "Yb(OH)2Cl", "space_group": "Pnma", "property": "magnetic ground state among collinear orders", "method": {"name": "r²SCAN+rVV10", "program": "dft", "known_error": "On compounds of Ce, Yb and the actinides in our tests, it told rightly whether a magnet has a net moment or is an antiferromagnet in 29 of 41, and gave moments to 30 of 43 that have no magnetic order."}, "notes": ["The moments are spins alone, and a site's is that within a sphere whose radius is about 0.4 of its atom's shortest bond.", "The values with spin–orbit coupling rest on a further run, with no atom moved and the spins started along c. All the others leave it out.", "r²SCAN binds trivalent Yb too weakly, by about 0.6 eV for each Yb atom beyond its usual error, and divalent YbCl₂ by 0.4, in our tests against measurement. It also puts Yb's filled 4f levels too high, which narrows the gap of a compound of divalent Yb or closes it.", "Beside the open 4f shell of trivalent Ce, Eu or Yb, the gap in r²SCAN+rVV10 usually opens at the 4f levels, and was 4 to 8 times too narrow in our tests on five oxides."], "caution": "Some of these results are doubtful; see the notes after them.", "structure": {"cell": {"a": 12.559, "b": 3.53, "c": 6.11}, "sites": [["Yb", "4c", 0.0546, 0.25, 0.2515], ["O", "4c", 0.0453, 0.25, 0.8678], ["O", "4c", 0.4185, 0.25, 1.0014], ["H", "4c", 0.1165, 0.25, 0.8063], ["H", "4c", 0.3453, 0.25, 0.0515], ["Cl", "4c", 0.2869, 0.25, 0.6054]], "relaxed_in": "r²SCAN+rVV10", "starting_structure": "a calculated one from the Materials Project"}, "values": {"magnetic_order": "antiferromagnetic", "kind_of_order_is_decided_in_this_method": true, "net_moment_μB_per_formula_unit": 0.0, "site_moments_μB": {"Yb": [0.94, -0.94]}, "with_spin_orbit": {"sizes_of_spin_moments_μB": {"Yb": 0.86}}, "without_it_on_the_same_k_points": {"sizes_of_spin_moments_μB": {"Yb": 0.94}}, "list_of_orders": [{"order": "the ground state's order (spins opposed in none of the Yb–Yb pairs at 3.53 Å, all at 3.77 Å, all at 3.80 Å and all at 6.04 Å)", "energy_meV_per_magnetic_atom": -1.3}, {"order": "spins opposed in none of the Yb–Yb pairs at 3.53 Å, all at 3.77 Å, all at 3.80 Å and none at 6.04 Å", "energy_meV_per_magnetic_atom": -1.2}, {"order": "spins opposed in none of the Yb–Yb pairs at 3.53 Å, all at 3.77 Å, none at 3.80 Å and half at 6.04 Å", "energy_meV_per_magnetic_atom": -1.0}, {"order": "spins opposed in none of the Yb–Yb pairs at 3.53 Å, none at 3.77 Å, all at 3.80 Å and half at 6.04 Å", "energy_meV_per_magnetic_atom": -0.2}, {"order": "parallel spins", "energy_meV_per_magnetic_atom": 0}, {"order": "spins opposed in all of the Yb–Yb pairs at 3.53 Å, half at 3.77 Å, half at 3.80 Å and half at 6.04 Å", "energy_meV_per_magnetic_atom": 0.2}]}, "ground_state": {"method": "r²SCAN+rVV10", "program": "dft", "energy_above_hull_meV_per_atom": 0}, "notes_on_the_results": {"notes": ["By their coarse meshes of k-points, the list's energies can be several meV off.", "Spins are parallel out to 3.53 Å, and opposed in all of the Yb–Yb pairs at 3.77 Å and in all at 3.80 Å. The spins form alternating (001) layers, 3.1 Å apart.", "This is the lowest state found from 14 collinear starts. The list's distances and energies, per Yb, are from rougher runs with fewer k-points, on the structure relaxed from parallel spins. With the full k-points, and relaxed only where that promised a gain, this state lies 1.3 meV per Yb below parallel spins. Relaxing this order promised next to no gain, so its structure is the one to which the parallel start relaxed. The list leaves out further states, from 0.0 up."]}}